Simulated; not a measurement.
{"material": "amorphous SiO₂/largely crystalline HfO₂ with an oxide layer of 50% Mg and 50% Sr, at 10.9×10¹⁴ cations/cm²", "family": "thinner and thicker dipole layers between amorphous silica and largely crystalline hafnia", "design": {"dopant": "Mg", "codopant": "Sr", "share": 50, "cations": 12}, "added_cations_1e14_per_cm2": {"Mg": 5.44, "Sr": 5.44}, "method": "Learned potentials made this structure. NEP89 quenched the two films, and PET-MAD relaxed them, and then, with every mass set to 25 u, melted the middle of the stack at 5000 K, held it at 3200 K for 4.5 ps, cooled it to 1400 K in 9 ps and then to 100 K, and relaxed it. r²SCAN at 500 eV (PAW, Γ point, dipole correction) then relaxed it for up to 12 steps, towards 0.12 eV/Å. Atoms tagged 0 stayed where the potentials put them, and those tagged 2 moved as one body. The undoped stacks' and crystalline oxides' values were calculated beforehand in the DFT code, with the same PAW files. A threshold shift is the vacuum step of a blank, which is the same stack with a layer of HfO₂, less this stack's. The blank's layer has as many cations as this one. What HSE06 adds to the blank is taken from a blank with eight. No cell was tested for whether bonds still join the silica to the hafnia.", "check_against_measurements": "At this dose the method failed its check. With La, Al and Y, mean shifts from the blank were 0.37 V off, where predicting no shift gives 0.29, though the three came out in the measured order. From the stack with no layer, which wasn't the check's zero, they were 0.20 V off. The measured values were interpolated or scaled from other doses, and the other elements and quantities are unchecked at this one. Measured with Mg alone, in other stacks: −0.2 V (Ritzenthaler et al., ICICDT 2015) and −0.5 V (Sato et al., VLSI Symposium 2008), both at unknown doses. Measured with Sr alone, in other stacks: the most negative of five caps of unknown dose (Kirsch et al., Applied Physics Letters, 2008), whose shifts were 0.25 to 0.6 V in size (Sivasubramani et al., VLSI Symposium 2007).", "limits": "There is no silicon channel, gate metal or fixed charge, and the layer was put at the interface by hand. The potentials have no explicit long-range electrostatics. PET-MAD's energies favour large dipoles more than r²SCAN's do, so it probably exaggerates differences between layers. The slab's free faces can set its gap. The melt's height is fixed by an assumed volume for each oxide, which the added thickness mostly repeats.", "note": "This is one small glass. Its step scatters from glass to glass by 0.6 to 1.2 V, depending on the layer, so only the mean of many is a prediction. A state's shares are as the DFT code divides it among the atoms, and another division would give other shares.", "zero_of_the_shifts": "The blank only adds HfO₂ to HfO₂, which should shift nothing, yet its vacuum step lies 0.41 ± 0.05 V from that of the stack with no layer, for an unknown cause. So the zero of these shifts is unsure by about that much, and those from the blank were mostly more negative than the measured ones.", "threshold_shift_of_all_cells_V": {"mean": -1.234, "standard_error": 0.091, "cells": 128, "mean_from_the_stack_with_no_layer": -0.824}, "r2SCAN": {"vacuum_step_hafnia_less_silica_eV": -0.612, "slab_gap_eV": 4.177, "highest_filled_state_shares": {"O": 0.92, "Si": 0.01, "Hf": 0.02, "Mg": 0.05, "Sr": 0.01}, "lowest_empty_state_shares": {"O": 0.39, "Si": 0.0, "Hf": 0.61, "Mg": 0.0, "Sr": 0.0}, "threshold_shift_V": -0.456, "largest_force_left_eV_per_angstrom": 0.117, "dopants": {"Mg": {"effective_coordination_number": 4.04, "oxygen_bond_angstrom": 1.998, "share_of_its_oxygens_on_Si": 0.55, "share_of_its_oxygens_on_Hf": 0.4}, "Sr": {"effective_coordination_number": 5.78, "oxygen_bond_angstrom": 2.554, "share_of_its_oxygens_on_Si": 0.67, "share_of_its_oxygens_on_Hf": 0.4}}, "Si_O_Si_bridges": 39, "oxygens_on_one_Si": 18, "O_O_bonds": 0}, "structure_from_the_learned_potentials": {"cell_angstrom": [10.5, 10.5, 30.0], "elements": "O O Si O Si O Si O O O O Si O Si O O Si O O O O O O Si O O O O Si O O O Si Si Si O O Si O O Si O Si O O Si Si O O Si O Si Si O Si Si O O O O O O O O O O O Si O O Si Si Hf O O Hf O Hf Hf O O O O O O Hf O Hf O O O O O Hf Hf O Hf Hf O O Hf Hf O O Hf Hf Hf O O Hf O Hf O O O O O O Hf Hf O O O Hf O Hf O O O O O O O O O O O O Hf O O O Hf Hf O Mg O O Sr O Sr Sr Mg O Sr Mg Mg Sr O Mg O O O O Sr Mg O O", "tags": "111000110001001010101111110011110111101001001100010100001011100110110101222222112212222211212222122111211211212111222212121211211121111121121121111111111111111111111111", "positions_angstrom": [[6.791, 3.053, 10.748], [3.082, 5.497, 10.125], [1.62, 5.766, 10.813], [10.055, 2.446, 9.199], [4.059, 4.326, 6.249], [10.076, 6.903, 8.04], [3.864, 5.951, 15.333], [6.565, 10.158, 11.331], [9.13, 8.247, 6.162], [6.52, 6.773, 8.004], [8.006, 0.011, 6.094], [5.078, 9.604, 10.971], [5.602, 4.932, 6.183], [1.937, 6.441, 5.941], [1.252, 7.207, 9.969], [5.473, 0.71, 6.831], [6.853, 2.853, 12.362], [7.048, 4.171, 8.235], [7.072, 6.638, 12.408], [9.766, 10.467, 7.947], [8.974, 0.302, 10.394], [5.406, 8.286, 9.981], [4.208, 0.335, 10.296], [3.317, 1.552, 9.695], [5.432, 5.11, 9.877], [9.739, 6.853, 11.914], [3.003, 5.303, 5.403], [2.064, 6.485, 7.566], [9.975, 9.844, 14.115], [9.394, 0.722, 14.764], [0.83, 4.4, 10.43], [6.406, 6.395, 18.973], [3.913, 1.186, 6.675], [8.271, 6.644, 11.334], [6.916, 4.382, 9.839], [3.424, 2.032, 14.792], [1.946, 6.249, 12.274], [9.46, 9.825, 6.457], [8.105, 5.279, 10.401], [7.665, 1.368, 8.288], [1.809, 9.397, 6.198], [8.0, 7.797, 10.108], [6.841, 5.403, 7.18], [6.835, 9.361, 8.207], [8.957, 9.706, 12.695], [0.51, 2.776, 10.538], [6.793, 7.977, 9.062], [0.389, 10.054, 5.673], [3.007, 0.001, 5.966], [5.035, 2.165, 14.519], [3.948, 2.685, 5.956], [4.012, 4.494, 9.303], [1.074, 7.456, 8.401], [0.328, 6.162, 5.636], [9.141, 1.09, 8.963], [9.542, 6.713, 6.514], [5.095, 6.04, 14.309], [3.537, 4.511, 7.729], [4.064, 2.98, 9.845], [7.787, 1.51, 12.56], [10.385, 2.398, 11.915], [3.166, 1.264, 8.121], [1.465, 8.93, 7.761], [6.45, 3.996, 18.04], [4.253, 9.054, 12.216], [2.218, 7.992, 5.436], [1.0, 9.903, 13.553], [8.04, 0.132, 11.738], [8.254, 5.712, 6.4], [1.841, 1.77, 10.326], [6.946, 0.243, 7.337], [6.932, 3.797, 16.458], [9.763, 8.864, 24.16], [2.759, 2.367, 22.591], [8.008, 4.771, 24.587], [8.011, 0.957, 23.072], [9.757, 2.369, 22.588], [4.51, 0.957, 23.075], [2.436, 7.97, 17.147], [7.93, 1.125, 20.871], [2.759, 7.614, 22.575], [1.011, 10.009, 24.592], [6.015, 9.331, 19.646], [8.014, 10.013, 24.593], [9.761, 5.087, 22.772], [6.261, 8.866, 24.164], [6.259, 10.341, 22.782], [1.012, 6.202, 23.055], [3.82, 9.59, 17.284], [4.732, 3.823, 20.24], [4.507, 10.012, 24.597], [0.752, 8.867, 20.401], [9.766, 7.615, 22.572], [2.761, 3.62, 24.173], [6.26, 3.623, 24.168], [8.008, 2.327, 24.544], [2.739, 2.769, 20.427], [9.759, 3.621, 24.17], [9.762, 10.341, 22.776], [8.644, 8.706, 19.546], [4.504, 10.426, 18.963], [4.588, 5.56, 18.965], [4.512, 2.325, 24.548], [2.786, 4.37, 18.957], [2.606, 7.731, 20.578], [1.011, 0.956, 23.07], [9.705, 2.45, 20.323], [1.088, 6.389, 20.908], [1.011, 7.566, 24.53], [9.799, 7.426, 20.496], [1.011, 4.765, 24.588], [7.958, 5.087, 19.162], [8.057, 6.366, 20.947], [5.755, 0.771, 14.856], [6.261, 5.088, 22.767], [8.014, 7.572, 24.526], [6.256, 2.368, 22.588], [2.762, 5.085, 22.774], [0.852, 4.764, 18.336], [8.011, 6.206, 23.053], [3.181, 7.1, 18.768], [4.512, 4.769, 24.589], [9.805, 0.885, 19.012], [2.76, 8.863, 24.163], [1.06, 1.252, 20.944], [7.751, 10.393, 19.057], [1.006, 2.322, 24.545], [0.846, 3.644, 20.249], [2.773, 1.447, 18.87], [1.22, 3.37, 16.954], [6.263, 7.618, 22.574], [9.663, 6.182, 18.873], [9.477, 3.687, 18.436], [4.286, 5.63, 16.908], [7.828, 10.013, 17.174], [3.034, 9.587, 20.006], [4.514, 7.572, 24.526], [6.072, 1.31, 18.776], [6.174, 2.442, 20.467], [2.761, 10.34, 22.779], [7.928, 2.536, 16.289], [4.487, 1.281, 20.927], [4.511, 6.204, 23.053], [1.165, 10.476, 19.271], [3.112, 7.484, 15.308], [7.582, 0.702, 15.679], [5.581, 3.338, 15.573], [9.784, 8.437, 14.874], [0.427, 9.006, 11.402], [2.738, 4.895, 14.898], [9.272, 8.019, 17.091], [3.66, 3.021, 17.117], [9.812, 3.004, 16.439], [7.599, 5.175, 15.954], [3.489, 9.883, 14.386], [1.76, 3.272, 14.897], [6.378, 7.613, 20.543], [4.567, 6.62, 12.01], [4.421, 6.606, 20.867], [6.972, 5.561, 14.086], [10.408, 3.691, 14.669], [5.356, 2.633, 12.972], [1.014, 9.295, 17.611], [1.083, 6.411, 17.112], [0.477, 6.149, 14.171], [9.366, 2.586, 13.511], [7.682, 3.895, 13.233], [7.919, 3.642, 20.524]]}, "structure_after_r2SCAN": {"cell_angstrom": [10.5, 10.5, 30.0], "elements": "O O Si O Si O Si O O O O Si O Si O O Si O O O O O O Si O O O O Si O O O Si Si Si O O Si O O Si O Si O O Si Si O O Si O Si Si O Si Si O O O O O O O O O O O Si O O Si Si Hf O O Hf O Hf Hf O O O O O O Hf O Hf O O O O O Hf Hf O Hf Hf O O Hf Hf O O Hf Hf Hf O O Hf O Hf O O O O O O Hf Hf O O O Hf O Hf O O O O O O O O O O O O Hf O O O Hf Hf O Mg O O Sr O Sr Sr Mg O Sr Mg Mg Sr O Mg O O O O Sr Mg O O", "tags": "111000110001001010101111110011110111101001001100010100001011100110110101222222112212222211212222122111211211212111222212121211211121111121121121111111111111111111111111", "positions_angstrom": [[6.73, 3.042, 10.713], [3.046, 5.494, 10.132], [1.583, 5.768, 10.819], [10.055, 2.446, 9.199], [4.059, 4.326, 6.249], [10.076, 6.903, 8.04], [3.675, 5.991, 15.288], [6.525, 10.154, 11.287], [9.13, 8.247, 6.162], [6.52, 6.773, 8.004], [8.006, 0.011, 6.094], [5.037, 9.596, 10.946], [5.602, 4.932, 6.183], [1.937, 6.441, 5.941], [1.227, 7.209, 9.969], [5.473, 0.71, 6.831], [6.719, 2.85, 12.33], [7.048, 4.171, 8.235], [6.992, 6.652, 12.399], [9.766, 10.467, 7.947], [8.943, 0.314, 10.391], [5.383, 8.282, 9.957], [4.167, 0.33, 10.287], [3.292, 1.559, 9.696], [5.404, 5.122, 9.862], [9.672, 6.855, 11.937], [3.003, 5.303, 5.403], [2.064, 6.485, 7.566], [9.868, 9.881, 14.112], [9.272, 0.762, 14.742], [0.797, 4.402, 10.437], [6.107, 6.44, 18.892], [3.913, 1.186, 6.675], [8.211, 6.643, 11.35], [6.88, 4.384, 9.834], [3.251, 2.062, 14.725], [1.888, 6.28, 12.276], [9.46, 9.825, 6.457], [8.06, 5.276, 10.421], [7.665, 1.368, 8.288], [1.809, 9.397, 6.198], [7.986, 7.792, 10.117], [6.841, 5.403, 7.18], [6.835, 9.361, 8.207], [8.883, 9.731, 12.679], [0.488, 2.779, 10.546], [6.793, 7.977, 9.062], [0.389, 10.054, 5.673], [3.007, 0.001, 5.966], [4.857, 2.207, 14.451], [3.948, 2.685, 5.956], [3.983, 4.498, 9.308], [1.074, 7.456, 8.401], [0.328, 6.162, 5.636], [9.141, 1.09, 8.963], [9.542, 6.713, 6.514], [4.94, 6.093, 14.3], [3.537, 4.511, 7.729], [4.034, 2.987, 9.849], [7.68, 1.522, 12.538], [10.337, 2.403, 11.914], [3.166, 1.264, 8.121], [1.465, 8.93, 7.761], [6.239, 3.999, 17.964], [4.209, 9.055, 12.194], [2.218, 7.992, 5.436], [0.901, 9.931, 13.574], [7.981, 0.152, 11.713], [8.254, 5.712, 6.4], [1.82, 1.78, 10.334], [6.946, 0.243, 7.337], [6.739, 3.817, 16.4], [9.457, 8.96, 24.07], [2.453, 2.463, 22.502], [7.702, 4.867, 24.497], [7.706, 1.053, 22.982], [9.451, 2.465, 22.499], [4.204, 1.053, 22.985], [2.132, 8.031, 17.052], [7.628, 1.2, 20.767], [2.454, 7.711, 22.485], [0.705, 10.105, 24.502], [5.717, 9.396, 19.546], [7.708, 10.109, 24.503], [9.455, 5.183, 22.682], [5.956, 8.962, 24.074], [5.954, 10.438, 22.693], [0.707, 6.298, 22.965], [3.534, 9.643, 17.179], [4.456, 3.9, 20.153], [4.202, 10.108, 24.508], [0.45, 8.951, 20.307], [9.46, 7.711, 22.482], [2.456, 3.716, 24.083], [5.954, 3.719, 24.078], [7.703, 2.423, 24.454], [2.45, 2.836, 20.342], [9.453, 3.717, 24.081], [9.456, 10.437, 22.686], [8.35, 8.785, 19.454], [4.208, 10.491, 18.862], [4.267, 5.662, 18.934], [4.206, 2.421, 24.458], [2.503, 4.441, 18.896], [2.285, 7.835, 20.496], [0.705, 1.052, 22.981], [9.416, 2.527, 20.226], [0.785, 6.477, 20.821], [0.705, 7.662, 24.441], [9.497, 7.506, 20.409], [0.705, 4.861, 24.498], [7.674, 5.159, 19.07], [7.758, 6.448, 20.855], [5.586, 0.814, 14.774], [5.955, 5.184, 22.677], [7.708, 7.669, 24.436], [5.95, 2.464, 22.498], [2.457, 5.181, 22.684], [0.579, 4.83, 18.264], [7.706, 6.302, 22.963], [2.843, 7.173, 18.687], [4.206, 4.865, 24.499], [9.514, 0.965, 18.914], [2.455, 8.96, 24.073], [0.764, 1.33, 20.849], [7.454, 10.461, 18.954], [0.701, 2.418, 24.455], [0.558, 3.72, 20.174], [2.489, 1.517, 18.774], [0.998, 3.426, 16.909], [5.957, 7.714, 22.484], [9.388, 6.256, 18.79], [9.219, 3.755, 18.356], [4.052, 5.683, 16.868], [7.558, 10.048, 17.08], [2.739, 9.675, 19.921], [4.208, 7.668, 24.436], [5.765, 1.372, 18.672], [5.888, 2.509, 20.372], [2.455, 10.436, 22.689], [7.734, 2.56, 16.205], [4.193, 1.362, 20.838], [4.205, 6.3, 22.964], [0.875, 10.557, 19.177], [2.89, 7.499, 15.238], [7.413, 0.736, 15.586], [5.392, 3.391, 15.492], [9.644, 8.468, 14.846], [0.374, 8.967, 11.448], [2.585, 4.9, 14.844], [8.961, 8.051, 17.014], [3.458, 3.103, 17.065], [9.61, 3.039, 16.382], [7.424, 5.206, 15.938], [3.384, 9.906, 14.376], [1.58, 3.291, 14.815], [6.075, 7.686, 20.453], [4.491, 6.645, 11.99], [4.119, 6.716, 20.784], [6.821, 5.582, 14.074], [10.232, 3.743, 14.618], [5.203, 2.651, 12.895], [0.724, 9.356, 17.534], [0.805, 6.458, 16.981], [0.371, 6.189, 14.203], [9.237, 2.616, 13.464], [7.518, 3.908, 13.204], [7.63, 3.718, 20.434]]}, "run_times": ["melt and quench of 2 cells with the learned potential PET-MAD, 64 runs (168 atoms): 3,238 to 5,884 s each on 4 vCPUs (AMD EPYC, Intel Xeon).", "r²SCAN relaxation, 128 runs (168 atoms): 125 to 979 s each on 16 vCPUs (AMD EPYC, Intel Xeon).", "HSE06 single point, 4 runs (168 atoms): 448 to 914 s each on 16 vCPUs (AMD EPYC, Intel Xeon)."]}